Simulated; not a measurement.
{"formula": "Sr2GaIrO6", "space_group": "C2/m", "property": "relaxed structure and formation energy", "method": {"name": "r²SCAN", "program": "our DFT code", "known_error": "On oxides and halides in our tests, it missed measured formation enthalpies by 0.07 eV per atom and volumes by 1% on average. Its competing phases and elements may have used one too. Put on one zero, their energies agreed within 0.13 meV per atom in nine of ten, but about one magnetic run in fifty ended in another state."}, "notes": ["A learned potential took the relaxation's first steps, and DFT finished it. No distortion of lower symmetry was looked for, except any that an order of spins or orbitals brings, so the crystal may be unstable against one.", "The values with spin–orbit coupling rest on a further run, with no atom moved and the spins started along c. All the others leave it out. In our tests on six compounds, our DFT code and VASP differed by 0.01 eV per atom on average in the coupling's effect on the formation energy.", "The hull is built from a list of measured and predicted phases of these elements, in the same method. Most of those were relaxed by a learned potential and then loosely by DFT, which in a few left the potential's cell as it was.", "In our tests the cohesive energies of 22 transition metals missed by 0.4 eV per atom on average, and a compound carries its elements' errors in proportion.", "The states at the Fermi level are averaged over about 0.1 eV.", "A label such as O1 counts that element's sites, in the structure's order.", "Our list of phases has no other structure of this formula, so none was compared.", "Without a U, r²SCAN can turn an insulating oxide or halide with moments into a metal.", "The magnetic orders were compared without spin–orbit coupling, which is strong on Ir, and can change which is lowest.", "r²SCAN can give a metal moments that are too large, or that the real one lacks, and can choose the wrong order."], "caution": "Some of these results are doubtful; see the notes after them.", "structure": {"cell": {"a": 9.556, "b": 5.5, "c": 5.577, "beta": 125.58}, "sites": [["Sr", "4i", 0.2496, 0, 0.7486], ["Ga", "2a", 0, 0, 0], ["Ir", "2d", 0, 0.5, 0.5], ["O", "4i", 0.2496, 0, 0.2025], ["O", "8j", 0.0244, 0.2504, 0.274]], "relaxed_in": "r²SCAN", "before_relaxation": {"source": "a calculated one, made by putting other elements into a structure from the Materials Project or the Crystallography Open Database and relaxing it with the learned potential PET-OMat", "space_group": "C2/m", "cell": {"a": 9.662, "b": 5.588, "c": 5.635, "beta": 125.54}, "sites": [["Sr", "4i", 0.2501, 0, 0.7465], ["Ga", "2a", 0, 0, 0], ["Ir", "2d", 0, 0.5, 0.5], ["O", "4i", 0.2495, 0, 0.191], ["O", "8j", 0.031, 0.2504, 0.2824]]}}, "values": {"formation_energy_eV_per_atom": -2.14, "energy_above_hull_meV_per_atom": 17, "cohesive_energy_eV_per_atom": 5.2, "band_gap_eV": 0.0, "states_at_fermi_level_per_eV_per_atom": 0.28, "unenhanced_sommerfeld_coefficient_mJ_per_K2_per_mol_of_atoms": 0.65, "density_g_per_cm3": 7.43, "volume_Å3_per_atom": 11.92, "magnetic_order": "antiferromagnetic", "kind_of_order_is_decided_in_this_method": false, "net_moment_μB_per_formula_unit": 0.0, "formation_energy_with_spin_orbit_eV_per_atom": -2.159, "band_gap_with_spin_orbit_eV": 0.0, "states_at_fermi_level_with_spin_orbit_per_eV_per_atom": 0.18, "dimensions_of_bonding": 3, "is_polar": false, "nearest_neighbours_Å": {"Ga–O": 1.96, "Ir–O": 1.96, "Sr–O": 2.53}, "neighbours": {"Sr": "12 O at 2.53 to 3.05 Å [SrO₁₂ cuboctahedron]", "Ga": "6 O (2 at 1.96 and 4 at 1.97 Å) [GaO₆ octahedron]", "Ir": "6 O (2 at 1.96 and 4 at 1.97 Å) [IrO₆ octahedron]", "O1": "1 Ga at 1.96 Å, 1 Ir at 1.96 Å (Ga–O–Ir 165°) and 4 Sr (1 at 2.53, 2 at 2.76 and 1 at 3.05 Å)", "O2": "1 Ir at 1.97 Å, 1 Ga at 1.97 Å (Ir–O–Ga 169°) and 4 Sr (1 at 2.62, 1 at 2.63 and 2 at 2.90 Å)"}, "shortest_distances_of_other_pairs_Å": {"Sr–Ir": 3.37, "Sr–Ga": 3.37, "Sr–Sr": 3.88, "Ga–Ir": 3.89}, "lowest_mixture_of_other_formulas": [{"formula": "SrGa2O4", "space_group": "P2_1/c", "share_of_atoms": 0.35, "formation_energy_eV_per_atom": -2.46, "structure_is_from": "the Materials Project"}, {"formula": "Sr2Ir2O7", "space_group": "Imma", "share_of_atoms": 0.275, "formation_energy_eV_per_atom": -1.775, "structure_is_by_analogy": true}, {"formula": "Sr5Ir3O12", "space_group": "P-62m", "share_of_atoms": 0.25, "formation_energy_eV_per_atom": -2.079, "structure_is_by_analogy": true}, {"formula": "Sr3IrO6", "space_group": "P1", "share_of_atoms": 0.125, "formation_energy_eV_per_atom": -2.306, "structure_is_by_analogy": true}], "energy_above_that_mixture_meV_per_atom": 17}, "notes_on_the_results": {"notes": ["Through its 12 O, Sr shares faces with 6 Sr, 4 Ga and 4 Ir, and corners with 12 Sr. Through its 6 O, Ga shares faces with 8 Sr, and corners with 6 Ir. Through its 6 O, Ir shares faces with 8 Sr, and corners with 6 Ga.", "The formation energy is relative to fcc Sr (ferromagnetic in r²SCAN, unlike the real metal; the moments lower that metal by about 8 meV per Sr atom), α-Ga, fcc Ir and O₂ molecules.", "The magnetic order is undecided, since the lowest states are too close to rank with confidence.", "It has no gap, as the valence and conduction bands overlap, by at least 0.43 eV.", "With spin–orbit coupling it has no gap, as the valence and conduction bands overlap by at least 0.05 eV. Without it there is none, as they overlap by at least 0.43 eV. The two overlaps come from different k-points, so a change in them needn't all be the coupling's.", "By the formula's charges, its Ir has four 5d electrons, and in an octahedron spin–orbit coupling usually leaves such an ion with no moment (J = 0). So the real crystal may well have no moments on Ir, and no order of them. In our tests K₂OsBr₆ and Ba₂YIrO₆ kept their moments even with the coupling, though both are really non-magnetic (Warzanowski et al., doi:10.1103/PhysRevB.108.125120, 2023; and Hammerath et al., arXiv:1707.06027, 2017)."]}, "run_times": {"relaxation_and_ground_state": ["The learned potential PET-MAD, first guess at the structure, which DFT may not use (10 atoms): 10 s on 4 vCPUs (Intel Xeon).", "Our DFT code, r²SCAN single point, 9 runs (10 atoms): from 5 s (144 k-points, light settings) to 24 s (9×9×9 k-mesh, spin-polarised) on 4 vCPUs, summing to 1.9 min.", "Our DFT code, r²SCAN single point, 9 runs (spin-polarised): from 9 s (20 atoms, 81 k-points, light settings) to 31 s (20 atoms, 500 k-points) on 16 vCPUs, summing to 2.5 min.", "Our DFT code, r²SCAN relaxation (10 atoms, 300 k-points, spin-polarised, 5 steps): 34 s on 4 vCPUs (Intel Xeon Platinum 8488C).", "Our DFT code, r²SCAN relaxation, 4 runs (20 atoms, spin-polarised): from 28 s (192 k-points, 4 steps) to 2.5 min (150 k-points, 26 steps) on 16 vCPUs (AMD EPYC), summing to 4.6 min.", "Our DFT code, r²SCAN single point with band energies, 2 runs (20 atoms, 500 k-points, spin-polarised): 30 s (bands at 13 k-points) and 53 s (bands at 242 k-points) on 16 vCPUs (AMD EPYC).", "Our DFT code, r²SCAN single point with density of states (20 atoms, 81 k-points, 648-point k-mesh for the density of states, spin-polarised): 31 s on 16 vCPUs (AMD EPYC).", "Our DFT code, r²SCAN+SOC single point with density of states (20 atoms, 81 k-points, 648-point k-mesh for the density of states): 4.8 min on 16 vCPUs (AMD EPYC).", "Our DFT code, r²SCAN+SOC single point with band energies (20 atoms, 81 k-points, bands at 13 k-points): 88 s on 16 vCPUs (AMD EPYC).", "Together these used 4.3 vCPU-hours."]}}